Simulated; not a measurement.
{"formula": "Ba2Pd6BiSb", "space_group": "C2/m", "property": "plasma frequency and Fermi velocity", "method": {"name": "r²SCAN+rVV10", "program": "The DFT code and BoltzTraP2 26.3.1", "known_error": "In our tests on 28 metals, its plasma frequencies missed the measured ones by 13% in the median and were mostly too high, most of all in the magnets Fe and FeSn, at 1.7 and 2.6 times the measured."}, "notes": ["BoltzTraP2 interpolated the bands from 694 irreducible k-points. The sums over the Fermi surface are at 300 K, without spin–orbit coupling. The plasma frequency is Drude's, unscreened. All electrons are taken to have one mean free path λ, which isn't calculated. Correlations that make electrons heavier are left out."], "structure": {"cell": {"a": 12.771, "b": 5.706, "c": 8.873, "beta": 131.93}, "sites": [["Ba", "4i", 0.2481, 0, 0.7865], ["Pd", "4i", 0.2516, 0, 0.4003], ["Pd", "8j", 0.0206, 0.2512, 0.2752], ["Bi", "2a", 0, 0, 0], ["Sb", "2d", 0, 0.5, 0.5]], "relaxed_in": "r²SCAN+rVV10", "starting_structure": "a calculated one from the Alexandria database"}, "values": {"plasma_frequency_eV": 2.77, "rms_fermi_velocity_1e5_m_per_s": 4.11, "resistivity_times_mean_free_path_1e-16_ohm_m2": 29.2, "lowest_plasma_frequency_eV": 2.59, "highest_plasma_frequency_eV": 2.97, "resistivity_times_mean_free_path_along_best_axis_1e-16_ohm_m2": 27.6, "resistivity_times_mean_free_path_along_worst_axis_1e-16_ohm_m2": 32.4}, "ground_state": {"method": "r²SCAN+rVV10", "program": "dft", "energy_above_hull_meV_per_atom": 55, "magnetic_order": "none"}, "notes_on_the_results": {"notes": ["The plasma frequency is 2.97 eV along b, 2.73 at 18° from the normal to the ab plane and 2.59 at 18° from a, with a root mean square of 2.77. On their own k-mesh, these sums have 0.42 states per eV and atom at the Fermi level.", "The resistivity times λ is 27.6 × 10⁻¹⁶ Ω m² along b, 28.1 at 17° from the normal to the bc plane and 32.4 at 17° from c, with a harmonic mean of 29.2."]}, "run_times": {"this_property": ["r²SCAN+rVV10 single point with band energies, 5 runs (10 atoms, 180 k-points): from 13 s (bands at 95 k-points) to 30 s (bands at 694 k-points) on 16 vCPUs (AMD EPYC), summing to 2.1 min.", "BoltzTraP2, band interpolation and Boltzmann transport, 3 runs (10 atoms, 4 bands): from 3 s (95 irreducible k-points) to 4 s (694 irreducible k-points) on 4 vCPUs (Intel Xeon), summing to 11 s.", "Together these used 34 vCPU-minutes."]}}